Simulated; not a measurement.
{"material": "Hf0.5Zr0.5O2 with Gd on 3.12% of the cation sites and F on 1.56% of the anion sites, stress-free", "series": ["Hf0.5Zr0.5O2 with 1 X on cation sites and 1 F on anion sites, in a cell of 32 formula units, stress-free: the element X changes", "Fluorite oxides with 1 Gd on cation sites and 1 F on anion sites, in a cell of 32 formula units, stress-free: the host changes", "Hf0.5Zr0.5O2 with n Gd on cation sites and n F on anion sites, in a cell of 32 formula units, stress-free: the number n changes"], "method": "Plane-wave PAW DFT in our DFT code, with static nuclei, in a neutral periodic cell of 32 formula units, Zr16Hf15GdO63F. Structures were searched with the learned potential PET-MAD, which also proposed the steps, and relaxed on r²SCAN+rVV10's forces at the k-point (¼, ¼, ¼). Values in r²SCAN, PBEsol and LDA are each relaxed again in that functional, on its own lattice, and HSE06's are single points on the r²SCAN+rVV10 structures. Energies, gaps and charges are taken on four k-points that include Γ, after a search for lower electronic states, which also tries spin in the main method, and in the others if the gap is narrow. A gap is between the last filled and the first empty level there, a defect's included. The smooth cutoff is centred at 570 eV, or 510 eV in HSE06. The cell's edges are free and its angles held, but for the monoclinic phase's own. The polar phase's long axis is a, its polar and spacer layers alternate along b, and its polar axis is c. Space groups are those of the pure oxides. Each phase was tested for a plateau by relaxing its atoms further, towards 0.001 eV/Å, and then its cell if they moved, and any fall of over 0.5 meV per formula unit was kept. The cations are in one fixed quasi-random arrangement. The 4f shell of Gd is held in the core. Coordinations are Hoppe's effective ones, with their weighted bond lengths. PET-MAD tried each compensating vacancy or guest anion on each site in turn, separately in each stress-free phase. The search for the tetragonal phase leans against forms in which Hf and Zr lose their eighth bond, and of two searches for a sevenfold phase, one that keeps it whole is preferred to one that half collapses. Two cells' levels are lined up by the mean electrostatic potential at their O atoms. There is no vibrational, surface or interface energy.", "known_errors": ["The checks against measurements give mean differences, for r²SCAN+rVV10 unless another method is named. Our marks were set beforehand. A value's is in brackets, and changes between compositions or stresses have to be within 50% of their size, with 80% going the right way.", "The polar phase's lattice constants, against measured ones of HfO2 with Ce, Y or Zr and of ZrO2: 0.6% off on 16 values (mark 1%). This met our marks.", "The HSE06 gap, against a film of Hf0.5Zr0.5O2: 6% too high on 1 value (mark 10%). This met our marks.", "The tetragonal phase's energy over the monoclinic's at 0 K, against the heats of that change in hot HfO2 and ZrO2: 28% too high on 2 values (mark 30%); the change is 98% off. This missed our marks.", "Whether the dopants with which one lab found a high remanent polarisation (Y, La, Sr, Ba, Nd, Sm and Er) favour polar over monoclinic HfO2, at 6.25%, more than those with a low one (Al, Ga, In, Mg, Co and Ni): 42 of 42 pairs go the right way. This met our marks. The order within either group wasn't tested.", "Which way HfO2's phases move with more Y, Sr, Ba, Mg or Ce, against experiment: 5 of 6 go the right way. This met our marks. The wrong one is Mg's.", "Other dopants weren't checked, nor the effects of vacancies or strain.", "VASP's r²SCAN+rVV10 differs by 6% on 23 energies (of 36 meV per formula unit on average).", "In undoped crystals, on 33 energies (of 47 meV per formula unit on average), the differences from the RPA are 6% for r²SCAN+rVV10, 33% for r²SCAN, 13% for PBEsol, 35% for LDA and 50% for HSE06.", "A doped cell's stress-free phases are searched twice, the second time harder. So a lower form may remain.", "Another quasi-random arrangement of the dopants changed 84 energies between phases by 24% on average, and 28 meV per formula unit at most."], "doubts": ["Some of these results are doubtful; see the notes after them."], "energy_over_the_polar_phase_meV_per_formula_unit": {"monoclinic (P2₁/c)": {"r²SCAN+rVV10": -34.7, "r²SCAN": -51.4, "PBEsol": -52.4, "LDA": -39.9, "HSE06": -61.5, "methods_agree_on_the_sign": "yes"}, "antipolar orthorhombic (Pbca)": {"r²SCAN+rVV10": -15.0, "r²SCAN": -11.2, "PBEsol": -12.1, "LDA": -14.1, "HSE06": -8.6, "methods_agree_on_the_sign": "yes"}, "tetragonal (P4₂/nmc)": {"r²SCAN+rVV10": 51.8, "r²SCAN": 54.2, "PBEsol": 48.7, "LDA": 37.0, "HSE06": 52.7, "methods_agree_on_the_sign": "yes"}, "non-polar orthorhombic (Pbcn)": {"r²SCAN+rVV10": 92.0, "r²SCAN": 52.1, "PBEsol": 89.0, "HSE06": 28.0, "methods_agree_on_the_sign": "yes among these, but there is no value in LDA"}}, "lowest_of_these": {"r²SCAN+rVV10": "monoclinic", "r²SCAN": "monoclinic", "PBEsol": "monoclinic", "LDA": "monoclinic", "HSE06": "monoclinic"}, "changes": {"from": "Hf0.5Zr0.5O2, stress-free", "the monoclinic (P2₁/c) phase's energy over the polar phase's, in meV per formula unit": {"r²SCAN+rVV10": 4.2, "r²SCAN": 4.3, "PBEsol": 4.0, "LDA": 4.3, "HSE06": 4.1, "methods_agree_on_the_sign": "yes"}, "the antipolar orthorhombic (Pbca) phase's energy over the polar phase's, in meV per formula unit": {"r²SCAN+rVV10": 1.8, "r²SCAN": 1.8, "PBEsol": 1.9, "LDA": 1.8, "HSE06": 1.9, "methods_agree_on_the_sign": "too close to tell"}, "the tetragonal (P4₂/nmc) phase's energy over the polar phase's, in meV per formula unit": {"r²SCAN+rVV10": -2.1, "r²SCAN": -2.2, "PBEsol": -1.8, "LDA": -2.2, "HSE06": -1.5, "methods_agree_on_the_sign": "too close to tell"}, "the non-polar orthorhombic (Pbcn) phase's energy over the polar phase's, in meV per formula unit": {"r²SCAN+rVV10": 3.7, "r²SCAN": 5.6, "PBEsol": 3.5, "HSE06": 8.5, "methods_agree_on_the_sign": "yes among these, but there is no value in LDA"}, "the polar phase's gap, in eV": {"r²SCAN+rVV10": -0.01, "r²SCAN": -0.02, "PBEsol": -0.01, "LDA": -0.01, "HSE06": -0.02, "methods_agree_on_the_sign": "too close to tell"}, "the polar phase's last filled and first empty levels, in eV": {"HSE06": [-0.01, -0.03]}}, "phases": {"polar orthorhombic (Pca2₁)": {"search": "PET-MAD relaxed 91 starts, of which 91 kept this phase, and r²SCAN+rVV10 refined 8.", "r²SCAN+rVV10": {"a_b_c_A": [5.262, 5.053, 5.079], "volume_per_cation_site_A3": 33.76, "by_element": {"Gd": {"coordination": 6.9, "bond_A": 2.276, "bader_charge_e": 2.22}, "Hf": {"coordination": 6.8, "bond_A": 2.134, "bader_charge_e": 2.73}, "Zr": {"coordination": 6.7, "bond_A": 2.146, "bader_charge_e": 2.69}, "O": {"coordination": 3.4, "bond_A": 2.141, "bader_charge_e": -1.36}, "F": {"coordination": 3.0, "bond_A": 2.207, "bader_charge_e": -0.82}}, "mean_anion_shifts_from_fluorite_A": {"tetragonal_along_a": 0.355, "polar_along_c": 0.286, "antipolar_along_c": 0.283}, "rms_shift_from_the_pure_phase_A": 0.06}, "r²SCAN": {"a_b_c_A": [5.277, 5.065, 5.094]}, "PBEsol": {"a_b_c_A": [5.253, 5.047, 5.072]}, "LDA": {"a_b_c_A": [5.207, 5.01, 5.03]}, "gap_eV": {"r²SCAN+rVV10": 4.57, "r²SCAN": 4.56, "PBEsol": 4.02, "LDA": 4.04, "HSE06": 5.7}, "lowest_sites_found": [{"what": "F", "bonded_sites": ["Gd", "Hf", "Zr"], "nearest_dopant_A": 2.0}]}, "monoclinic (P2₁/c)": {"search": "PET-MAD relaxed 91 starts, of which 91 kept this phase, and r²SCAN+rVV10 refined 10.", "r²SCAN+rVV10": {"a_b_c_A": [5.287, 5.124, 5.218], "angles_deg": [90.0, 90.0, 99.1], "volume_per_cation_site_A3": 34.89, "by_element": {"Gd": {"coordination": 6.9, "bond_A": 2.269, "bader_charge_e": 2.21}, "Hf": {"coordination": 6.7, "bond_A": 2.129, "bader_charge_e": 2.72}, "Zr": {"coordination": 6.7, "bond_A": 2.142, "bader_charge_e": 2.68}, "O": {"coordination": 3.4, "bond_A": 2.138, "bader_charge_e": -1.35}, "F": {"coordination": 2.8, "bond_A": 2.195, "bader_charge_e": -0.81}}}, "r²SCAN": {"a_b_c_A": [5.325, 5.149, 5.213], "angles_deg": [90.0, 90.0, 99.3]}, "PBEsol": {"a_b_c_A": [5.295, 5.128, 5.203], "angles_deg": [90.0, 90.0, 99.5]}, "LDA": {"a_b_c_A": [5.239, 5.083, 5.17], "angles_deg": [90.0, 90.0, 99.4]}, "gap_eV": {"r²SCAN+rVV10": 4.33, "r²SCAN": 4.32, "PBEsol": 3.75, "LDA": 3.75, "HSE06": 5.42}, "last_filled_and_first_empty_levels'_shifts_from_the_polar_phase_eV": {"HSE06": [0.01, -0.27]}, "lowest_sites_found": [{"what": "F", "bonded_sites": ["Gd", "Hf", "Zr"], "nearest_dopant_A": 2.0}]}, "antipolar orthorhombic (Pbca)": {"search": "PET-MAD relaxed 91 starts, of which 91 kept this phase, and r²SCAN+rVV10 refined 11.", "r²SCAN+rVV10": {"a_b_c_A": [5.25, 5.025, 5.082], "volume_per_cation_site_A3": 33.52, "by_element": {"Gd": {"coordination": 7.0, "bond_A": 2.277, "bader_charge_e": 2.22}, "Hf": {"coordination": 6.9, "bond_A": 2.135, "bader_charge_e": 2.73}, "Zr": {"coordination": 6.8, "bond_A": 2.15, "bader_charge_e": 2.69}, "O": {"coordination": 3.4, "bond_A": 2.142, "bader_charge_e": -1.36}, "F": {"coordination": 3.0, "bond_A": 2.216, "bader_charge_e": -0.82}}}, "r²SCAN": {"a_b_c_A": [5.26, 5.039, 5.097]}, "PBEsol": {"a_b_c_A": [5.243, 5.02, 5.075]}, "LDA": {"a_b_c_A": [5.203, 4.981, 5.032]}, "gap_eV": {"r²SCAN+rVV10": 4.52, "r²SCAN": 4.5, "PBEsol": 3.96, "LDA": 3.99, "HSE06": 5.66}, "last_filled_and_first_empty_levels'_shifts_from_the_polar_phase_eV": {"HSE06": [-0.12, -0.16]}, "lowest_sites_found": [{"what": "F", "bonded_sites": ["Gd", "Hf", "Hf"], "nearest_dopant_A": 2.0}]}, "tetragonal (P4₂/nmc)": {"search": "PET-MAD relaxed 91 starts, of which 91 kept this phase, and r²SCAN+rVV10 refined 14.", "r²SCAN+rVV10": {"a_b_c_A": [5.2, 5.077, 5.08], "volume_per_cation_site_A3": 33.53, "by_element": {"Gd": {"coordination": 7.6, "bond_A": 2.305, "bader_charge_e": 2.23}, "Hf": {"coordination": 6.5, "bond_A": 2.138, "bader_charge_e": 2.74}, "Zr": {"coordination": 6.6, "bond_A": 2.154, "bader_charge_e": 2.7}, "O": {"coordination": 3.3, "bond_A": 2.149, "bader_charge_e": -1.36}, "F": {"coordination": 3.3, "bond_A": 2.266, "bader_charge_e": -0.82}}, "rms_shift_from_the_pure_phase_A": 0.07, "share_of_Hf_and_Zr_with_eight_bonds_of_those_that_vacancies_allow": 1}, "r²SCAN": {"a_b_c_A": [5.229, 5.09, 5.092]}, "PBEsol": {"a_b_c_A": [5.185, 5.07, 5.072]}, "LDA": {"a_b_c_A": [5.116, 5.029, 5.032]}, "gap_eV": {"r²SCAN+rVV10": 4.77, "r²SCAN": 4.81, "PBEsol": 4.19, "LDA": 4.12, "HSE06": 5.91}, "last_filled_and_first_empty_levels'_shifts_from_the_polar_phase_eV": {"HSE06": [-0.14, 0.06]}, "lowest_sites_found": [{"what": "F", "bonded_sites": ["Gd", "Hf", "Hf", "Zr"], "nearest_dopant_A": 2.1}]}, "non-polar orthorhombic (Pbcn)": {"search": "PET-MAD relaxed 91 starts, of which 91 kept this phase, and r²SCAN+rVV10 refined 14.", "r²SCAN+rVV10": {"a_b_c_A": [5.664, 4.985, 5.203], "volume_per_cation_site_A3": 36.73, "by_element": {"Gd": {"coordination": 6.0, "bond_A": 2.263, "bader_charge_e": 2.25}, "Hf": {"coordination": 5.8, "bond_A": 2.081, "bader_charge_e": 2.74}, "Zr": {"coordination": 5.7, "bond_A": 2.095, "bader_charge_e": 2.7}, "O": {"coordination": 2.9, "bond_A": 2.09, "bader_charge_e": -1.36}, "F": {"coordination": 3.0, "bond_A": 2.207, "bader_charge_e": -0.82}}}, "r²SCAN": {"a_b_c_A": [5.727, 4.969, 5.235]}, "PBEsol": {"a_b_c_A": [5.684, 4.97, 5.203]}, "gap_eV": {"r²SCAN+rVV10": 5.08, "r²SCAN": 5.02, "PBEsol": 4.49, "HSE06": 6.21}, "last_filled_and_first_empty_levels'_shifts_from_the_polar_phase_eV": {"HSE06": [-0.31, 0.2]}, "lowest_sites_found": [{"what": "F", "bonded_sites": ["Gd", "Hf", "Zr"], "nearest_dopant_A": 2.0}]}}, "r²SCAN+rVV10_structure_of_the_polar_phase": {"cell_A": [[10.524, 0.0, 0.0], [0.0, 10.105, 0.0], [0.0, 0.0, 10.158]], "fractional_positions": {"Gd": "0.0150 0.0136 0.0040", "Hf": "0.0165 0.0093 0.5003; 0.9841 0.2410 0.7494; 0.0179 0.5076 0.4978; 0.9843 0.7413 0.2525; 0.2659 0.2417 0.5007; 0.2681 0.7421 0.5000; 0.4835 0.2428 0.2504; 0.4843 0.2402 0.7501; 0.5140 0.5068 0.0008; 0.5160 0.5083 0.5004; 0.4835 0.7420 0.2505; 0.7341 0.0098 0.7489; 0.7645 0.2429 0.0005; 0.7660 0.2409 0.5008; 0.7576 0.7351 0.0023", "Zr": "0.9851 0.2445 0.2527; 0.0140 0.5092 0.9999; 0.9867 0.7343 0.7389; 0.2354 0.0088 0.2533; 0.2346 0.0091 0.7487; 0.2665 0.2418 0.9989; 0.2352 0.5101 0.2489; 0.2348 0.5066 0.7506; 0.2669 0.7419 0.9992; 0.5166 0.0086 0.0003; 0.5163 0.0100 0.4990; 0.4849 0.7415 0.7495; 0.7357 0.0112 0.2485; 0.7339 0.5082 0.2520; 0.7335 0.5059 0.7498; 0.7648 0.7428 0.5005", "O": "0.1380 0.1506 0.1316; 0.1166 0.1455 0.3785; 0.1320 0.1446 0.6237; 0.1240 0.1553 0.8701; 0.0650 0.4146 0.1829; 0.1829 0.4097 0.4310; 0.0650 0.4107 0.6798; 0.1852 0.4147 0.9348; 0.1328 0.6479 0.1251; 0.1174 0.6460 0.3759; 0.1345 0.6437 0.6225; 0.1128 0.6444 0.8730; 0.0713 0.9086 0.1980; 0.1867 0.9131 0.4401; 0.0633 0.9106 0.6838; 0.1901 0.9057 0.9243; 0.3858 0.1070 0.1257; 0.3674 0.1091 0.3762; 0.3843 0.1074 0.6247; 0.3691 0.1047 0.8747; 0.3186 0.3423 0.1810; 0.4325 0.3419 0.4306; 0.3153 0.3382 0.6811; 0.4339 0.3409 0.9278; 0.3855 0.6062 0.1256; 0.3671 0.6072 0.3754; 0.3838 0.6050 0.6241; 0.3663 0.6053 0.8752; 0.3197 0.8409 0.1804; 0.4340 0.8412 0.4287; 0.3177 0.8391 0.6788; 0.4388 0.8384 0.9312; 0.6320 0.1474 0.1251; 0.6172 0.1472 0.3752; 0.6340 0.1456 0.6255; 0.6158 0.1437 0.8748; 0.5654 0.4107 0.1802; 0.6828 0.4103 0.4324; 0.5644 0.4092 0.6800; 0.6821 0.4106 0.9317; 0.6322 0.6452 0.1268; 0.6148 0.6456 0.3767; 0.6339 0.6430 0.6265; 0.6141 0.6426 0.8779; 0.5698 0.9088 0.1808; 0.6849 0.9115 0.4305; 0.5675 0.9108 0.6802; 0.6915 0.9092 0.9299; 0.8762 0.1176 0.1322; 0.8674 0.1059 0.3786; 0.8836 0.1047 0.6251; 0.8603 0.1127 0.8708; 0.8171 0.3472 0.1774; 0.9312 0.3419 0.4315; 0.8159 0.3389 0.6795; 0.9335 0.3409 0.9290; 0.8823 0.6106 0.1233; 0.8673 0.6070 0.3744; 0.8841 0.6025 0.6215; 0.8630 0.6088 0.8734; 0.8228 0.8459 0.1711; 0.9342 0.8393 0.4331; 0.8171 0.8389 0.6836", "F": "0.9338 0.8265 0.9271"}}, "notes_on_the_results": {"doubts": ["In LDA, the Pbcn phase relaxed to a structure nearer to the polar phase. It ended 0.06 Å rms from the pure polar phase, with 0 atoms over 0.7 Å from its sites, and 2% of the way to another variant of it."]}, "run_times": ["one phase's search with PET-MAD, and its r²SCAN+rVV10 relaxations in our DFT code, 10 runs (96 atoms): 402 to 4,198 s each on 8 vCPUs (AMD EPYC, Intel Xeon).", "tighter r²SCAN+rVV10 relaxations of the phases in our DFT code, 5 runs (96 atoms): 71 to 741 s each on 8 vCPUs (Intel Xeon).", "r²SCAN+rVV10 single points in our DFT code, with a search for lower electronic states and Bader charges (96 atoms): 2,213 s on 8 vCPUs (Intel Xeon).", "the phases, bands and saddle relaxed again in r²SCAN, in our DFT code, with steps from PET-MAD (96 atoms): 1,770 s on 8 vCPUs (Intel Xeon).", "tighter r²SCAN relaxations of the phases in our DFT code (96 atoms): 393 s on 8 vCPUs (Intel Xeon).", "r²SCAN single points in our DFT code, with a search for lower electronic states (96 atoms): 1,281 s on 8 vCPUs (Intel Xeon).", "the phases, bands and saddle relaxed again in PBEsol, in our DFT code, with steps from PET-MAD (96 atoms): 1,477 s on 8 vCPUs (Intel Xeon).", "tighter PBEsol relaxations of the phases in our DFT code (96 atoms): 323 s on 8 vCPUs (Intel Xeon).", "PBEsol single points in our DFT code, with a search for lower electronic states (96 atoms): 911 s on 8 vCPUs (Intel Xeon).", "the phases, bands and saddle relaxed again in LDA, in our DFT code, with steps from PET-MAD (96 atoms): 1,846 s on 8 vCPUs (Intel Xeon).", "tighter LDA relaxations of the phases in our DFT code (96 atoms): 202 s on 8 vCPUs (Intel Xeon).", "LDA single points in our DFT code, with a search for lower electronic states (96 atoms): 947 s on 8 vCPUs (Intel Xeon).", "HSE06 single points in our DFT code, with a search for lower electronic states (96 atoms): 7,358 s on 16 vCPUs (Intel Xeon).", "r²SCAN+rVV10 single points in our DFT code, with a search for lower electronic states (96 atoms): 230 s on 8 vCPUs (AMD EPYC).", "HSE06 single points in our DFT code, with a search for lower electronic states (96 atoms): 80 s on one H100."]}